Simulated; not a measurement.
{"material": "amorphous Ga₂Ge₂O₇ on 4H-SiC", "family": "amorphous insulators on GaN and silicon carbide", "design": {"channel": "4H-SiC", "host": "Ge", "guest": "Ga", "share": 0.5, "nitrogen": 0}, "what": "one periodic stack of amorphous Ga₂Ge₂O₇ and 4H-SiC(0001), with two interfaces", "formula": "Ga20C120Ge20H24O82Si120", "method": "Quenched from the melt with the learned potential PET-MAD, and partly relaxed in r²SCAN with the channel's inner planes held. The barriers use this stack's line-up, HSE06 edges for the channel, and dielectric-dependent PBE0 edges for the vibrating glass. The channel is two mirrored halves, whose backs are capped with hydrogen and face each other across a gap.", "check_against_measurements": {"summary": "Barriers for holes were compared with 18 photoemission values from three groups, mostly of simple oxides on GaN. A change of insulator within one group's values was 0.63 eV off, against 1.03 eV for predicting no change, but among the metal oxides alone it was hardly better than predicting no change. Barriers for electrons failed the same check (1.6 eV off, no better than no change), and oxynitrides, the interface's own dipole and the other properties are unchecked.", "properties": {"barrier for holes": {"bar": "missed, with an error in a change of 0.63 eV, where 0.5 was allowed and predicting no change gives 1.03", "least_change_taken_as_resolved": "0.65 eV"}}, "failed": {"barrier for electrons": "an error in a change of 1.63 eV, against a bar of 0.50 and 1.60 for predicting no change"}}, "known_limit": "Against 12 measured cases on GaN and SiC, ten of this method's conduction edges were within about 0.8 eV, as often high as low. MgO's was about 3 eV too low, and that of an oxide of Al and Ti 1.5 eV too high. So a change in the barrier for electrons between insulators was no better than predicting none.", "caveats": ["By our own rule, a cell is partly crystallised if its cations' strongest Bragg peak is over half a perfect crystal's. Glassy ones have 0.15 to 0.4 of it, and some lie between.", "The hybrid's gaps of these glasses can miss those of real films by about 2 eV either way. Silica's is 9.9 eV against a measured 8.9 (Afanas'ev and Stesmans, 2000), and MgO's barriers on GaN are 2.3 eV for holes and 0.1 for electrons, against a measured 1.2 and 2.8 (Supardan and colleagues, 2019)."], "quench_ps": 13.8, "partly_crystallised": false, "strongest_bragg_peak_of_the_cations": 0.171, "barriers_ev": {"electrons": -0.632, "holes": 3.196}, "r2scan_gap_at_one_k_point_ev": 1.417, "largest_force_left_ev_angstrom": 0.056, "structure_from_learned_potential": {"lattice_angstrom": [[9.228, 5.328, 0.0], [-9.228, 5.328, 0.0], [0.0, 0.0, 46.786]], "sites_fractional": [["Si", 0.0012, 0.5032, 0.586], ["Si", 0.1579, 0.832, 0.5854], ["Si", 0.9981, 0.0019, 0.5847], ["Si", 0.164, 0.3324, 0.585], ["Si", 0.3283, 0.6668, 0.5857], ["Si", 0.3326, 0.1697, 0.5845], ["Si", 0.4956, 0.4988, 0.5839], ["Si", 0.6631, 0.8276, 0.5868], ["Si", 0.4981, 0.995, 0.586], ["Si", 0.6634, 0.3318, 0.5856], ["Si", 0.8259, 0.6639, 0.5861], ["Si", 0.8276, 0.168, 0.5876], ["C", 0.1646, 0.6692, 0.5717], ["C", 0.3303, 0.9985, 0.5737], ["C", 0.1655, 0.1676, 0.571], ["C", 0.3291, 0.5009, 0.5718], ["C", 0.4979, 0.83, 0.5726], ["C", 0.5, 0.3341, 0.5712], ["C", 0.663, 0.6647, 0.5716], ["C", 0.828, 0.0005, 0.5735], ["C", 0.6623, 0.1645, 0.5725], ["C", 0.832, 0.4995, 0.573], ["C", 0.9938, 0.8316, 0.572], ["C", 0.9964, 0.3327, 0.5734], ["Si", 0.1663, 0.6671, 0.5317], ["Si", 0.3328, 0.9995, 0.5323], ["Si", 0.1665, 0.1671, 0.5315], ["Si", 0.3325, 0.5004, 0.5317], ["Si", 0.4999, 0.8326, 0.5322], ["Si", 0.5003, 0.3336, 0.5315], ["Si", 0.6662, 0.6666, 0.5317], ["Si", 0.8319, 0.0003, 0.5326], ["Si", 0.666, 0.1661, 0.5322], ["Si", 0.8332, 0.5001, 0.5323], ["Si", 0.9988, 0.8326, 0.5319], ["Si", 0.999, 0.3329, 0.5324], ["C", 0.1667, 0.5, 0.5186], ["C", 0.3333, 0.8333, 0.5186], ["C", 0.1667, 1.0, 0.5186], ["C", 0.3333, 0.3333, 0.5186], ["C", 0.5, 0.6667, 0.5186], ["C", 0.5, 0.1667, 0.5186], ["C", 0.6667, 0.5, 0.5186], ["C", 0.8333, 0.8333, 0.5186], ["C", 0.6667, 1.0, 0.5186], ["C", 0.8333, 0.3333, 0.5186], ["C", 0.0, 0.6667, 0.5186], ["C", 0.0, 0.1667, 0.5186], ["Si", 0.1667, 0.5, 0.4781], ["Si", 0.3333, 0.8333, 0.4781], ["Si", 0.1667, 1.0, 0.4781], ["Si", 0.3333, 0.3333, 0.4781], ["Si", 0.5, 0.6667, 0.4781], ["Si", 0.5, 0.1667, 0.4781], ["Si", 0.6667, 0.5, 0.4781], ["Si", 0.8333, 0.8333, 0.4781], ["Si", 0.6667, 1.0, 0.4781], ["Si", 0.8333, 0.3333, 0.4781], ["Si", 0.0, 0.6667, 0.4781], ["Si", 0.0, 0.1667, 0.4781], ["C", 0.1667, 0.6667, 0.4646], ["C", 0.3333, 0.0, 0.4646], ["C", 0.1667, 0.1667, 0.4646], ["C", 0.3333, 0.5, 0.4646], ["C", 0.5, 0.8333, 0.4646], ["C", 0.5, 0.3333, 0.4646], ["C", 0.6667, 0.6667, 0.4646], ["C", 0.8333, 0.0, 0.4646], ["C", 0.6667, 0.1667, 0.4646], ["C", 0.8333, 0.5, 0.4646], ["C", 0.0, 0.8333, 0.4646], ["C", 0.0, 0.3333, 0.4646], ["Si", 0.1667, 0.6667, 0.4243], ["Si", 0.3333, 0.0, 0.4243], ["Si", 0.1667, 0.1667, 0.4243], ["Si", 0.3333, 0.5, 0.4243], ["Si", 0.5, 0.8333, 0.4243], ["Si", 0.5, 0.3333, 0.4243], ["Si", 0.6667, 0.6667, 0.4243], ["Si", 0.8333, 0.0, 0.4243], ["Si", 0.6667, 0.1667, 0.4243], ["Si", 0.8333, 0.5, 0.4243], ["Si", 0.0, 0.8333, 0.4243], ["Si", 0.0, 0.3333, 0.4243], ["C", 1.0, 0.5, 0.4109], ["C", 0.1667, 0.8333, 0.4109], ["C", 0.0, 0.0, 0.4109], ["C", 0.1667, 0.3333, 0.4109], ["C", 0.3333, 0.6667, 0.4109], ["C", 0.3333, 0.1667, 0.4109], ["C", 0.5, 0.5, 0.4109], ["C", 0.6667, 0.8333, 0.4109], ["C", 0.5, 1.0, 0.4109], ["C", 0.6667, 0.3333, 0.4109], ["C", 0.8333, 0.6667, 0.4109], ["C", 0.8333, 0.1667, 0.4109], ["Si", 1.0, 0.5, 0.3705], ["Si", 0.1667, 0.8333, 0.3705], ["Si", 0.0, 0.0, 0.3705], ["Si", 0.1667, 0.3333, 0.3705], ["Si", 0.3333, 0.6667, 0.3705], ["Si", 0.3333, 0.1667, 0.3705], ["Si", 0.5, 0.5, 0.3705], ["Si", 0.6667, 0.8333, 0.3705], ["Si", 0.5, 1.0, 0.3705], ["Si", 0.6667, 0.3333, 0.3705], ["Si", 0.8333, 0.6667, 0.3705], ["Si", 0.8333, 0.1667, 0.3705], ["C", 0.1667, 0.6667, 0.357], ["C", 0.3333, 0.0, 0.357], ["C", 0.1667, 0.1667, 0.357], ["C", 0.3333, 0.5, 0.357], ["C", 0.5, 0.8333, 0.357], ["C", 0.5, 0.3333, 0.357], ["C", 0.6667, 0.6667, 0.357], ["C", 0.8333, 0.0, 0.357], ["C", 0.6667, 0.1667, 0.357], ["C", 0.8333, 0.5, 0.357], ["C", 0.0, 0.8333, 0.357], ["C", 0.0, 0.3333, 0.357], ["H", 0.1667, 0.6667, 0.3341], ["H", 0.3333, 0.0, 0.3341], ["H", 0.1667, 0.1667, 0.3341], ["H", 0.3333, 0.5, 0.3341], ["H", 0.5, 0.8333, 0.3341], ["H", 0.5, 0.3333, 0.3341], ["H", 0.6667, 0.6667, 0.3341], ["H", 0.8333, 0.0, 0.3341], ["H", 0.6667, 0.1667, 0.3341], ["H", 0.8333, 0.5, 0.3341], ["H", 0.0, 0.8333, 0.3341], ["H", 0.0, 0.3333, 0.3341], ["Si", 0.0077, 0.5112, 0.9972], ["Si", 0.1673, 0.8374, 0.9996], ["Si", 0.0026, 0.0067, 0.001], ["Si", 0.1726, 0.3402, 0.0003], ["Si", 0.3367, 0.6701, 0.0016], ["Si", 0.3342, 0.1695, 0.9987], ["Si", 0.5041, 0.5033, 0.0011], ["Si", 0.6692, 0.8365, 0.9997], ["Si", 0.5026, 0.0047, 0.9998], ["Si", 0.6694, 0.3362, 0.9995], ["Si", 0.8353, 0.6736, 0.9992], ["Si", 0.8329, 0.1701, 0.9995], ["C", 0.1698, 0.6719, 0.0135], ["C", 0.3348, 0.0034, 0.0127], ["C", 0.1693, 0.1724, 0.0134], ["C", 0.3361, 0.5028, 0.0145], ["C", 0.503, 0.8379, 0.0132], ["C", 0.5021, 0.3348, 0.013], ["C", 0.6685, 0.67, 0.014], ["C", 0.8352, 0.0048, 0.0135], ["C", 0.6686, 0.1703, 0.0141], ["C", 0.8374, 0.5052, 0.0117], ["C", 0.0022, 0.8391, 0.0137], ["C", 0.0032, 0.3395, 0.0113], ["Si", 0.1666, 0.6674, 0.0537], ["Si", 0.3336, 0.0006, 0.0533], ["Si", 0.1672, 0.1677, 0.0538], ["Si", 0.3336, 0.5001, 0.0543], ["Si", 0.5007, 0.8344, 0.0537], ["Si", 0.5005, 0.3332, 0.0535], ["Si", 0.6672, 0.6673, 0.0539], ["Si", 0.8334, 0.0007, 0.0537], ["Si", 0.6668, 0.1672, 0.0539], ["Si", 0.8343, 0.501, 0.0529], ["Si", 0.0002, 0.8342, 0.0537], ["Si", 0.0004, 0.3347, 0.053], ["C", 0.1667, 0.5, 0.0672], ["C", 0.3333, 0.8333, 0.0672], ["C", 0.1667, 1.0, 0.0672], ["C", 0.3333, 0.3333, 0.0672], ["C", 0.5, 0.6667, 0.0672], ["C", 0.5, 0.1667, 0.0672], ["C", 0.6667, 0.5, 0.0672], ["C", 0.8333, 0.8333, 0.0672], ["C", 0.6667, 1.0, 0.0672], ["C", 0.8333, 0.3333, 0.0672], ["C", 0.0, 0.6667, 0.0672], ["C", 0.0, 0.1667, 0.0672], ["Si", 0.1667, 0.5, 0.1076], ["Si", 0.3333, 0.8333, 0.1076], ["Si", 0.1667, 1.0, 0.1076], ["Si", 0.3333, 0.3333, 0.1076], ["Si", 0.5, 0.6667, 0.1076], ["Si", 0.5, 0.1667, 0.1076], ["Si", 0.6667, 0.5, 0.1076], ["Si", 0.8333, 0.8333, 0.1076], ["Si", 0.6667, 1.0, 0.1076], ["Si", 0.8333, 0.3333, 0.1076], ["Si", 0.0, 0.6667, 0.1076], ["Si", 0.0, 0.1667, 0.1076], ["C", 0.1667, 0.6667, 0.1211], ["C", 0.3333, 0.0, 0.1211], ["C", 0.1667, 0.1667, 0.1211], ["C", 0.3333, 0.5, 0.1211], ["C", 0.5, 0.8333, 0.1211], ["C", 0.5, 0.3333, 0.1211], ["C", 0.6667, 0.6667, 0.1211], ["C", 0.8333, 0.0, 0.1211], ["C", 0.6667, 0.1667, 0.1211], ["C", 0.8333, 0.5, 0.1211], ["C", 0.0, 0.8333, 0.1211], ["C", 0.0, 0.3333, 0.1211], ["Si", 0.1667, 0.6667, 0.1615], ["Si", 0.3333, 0.0, 0.1615], ["Si", 0.1667, 0.1667, 0.1615], ["Si", 0.3333, 0.5, 0.1615], ["Si", 0.5, 0.8333, 0.1615], ["Si", 0.5, 0.3333, 0.1615], ["Si", 0.6667, 0.6667, 0.1615], ["Si", 0.8333, 0.0, 0.1615], ["Si", 0.6667, 0.1667, 0.1615], ["Si", 0.8333, 0.5, 0.1615], ["Si", 0.0, 0.8333, 0.1615], ["Si", 0.0, 0.3333, 0.1615], ["C", 1.0, 0.5, 0.1748], ["C", 0.1667, 0.8333, 0.1748], ["C", 0.0, 0.0, 0.1748], ["C", 0.1667, 0.3333, 0.1748], ["C", 0.3333, 0.6667, 0.1748], ["C", 0.3333, 0.1667, 0.1748], ["C", 0.5, 0.5, 0.1748], ["C", 0.6667, 0.8333, 0.1748], ["C", 0.5, 1.0, 0.1748], ["C", 0.6667, 0.3333, 0.1748], ["C", 0.8333, 0.6667, 0.1748], ["C", 0.8333, 0.1667, 0.1748], ["Si", 1.0, 0.5, 0.2153], ["Si", 0.1667, 0.8333, 0.2153], ["Si", 0.0, 0.0, 0.2153], ["Si", 0.1667, 0.3333, 0.2153], ["Si", 0.3333, 0.6667, 0.2153], ["Si", 0.3333, 0.1667, 0.2153], ["Si", 0.5, 0.5, 0.2153], ["Si", 0.6667, 0.8333, 0.2153], ["Si", 0.5, 1.0, 0.2153], ["Si", 0.6667, 0.3333, 0.2153], ["Si", 0.8333, 0.6667, 0.2153], ["Si", 0.8333, 0.1667, 0.2153], ["C", 0.1667, 0.6667, 0.2287], ["C", 0.3333, 0.0, 0.2287], ["C", 0.1667, 0.1667, 0.2287], ["C", 0.3333, 0.5, 0.2287], ["C", 0.5, 0.8333, 0.2287], ["C", 0.5, 0.3333, 0.2287], ["C", 0.6667, 0.6667, 0.2287], ["C", 0.8333, 0.0, 0.2287], ["C", 0.6667, 0.1667, 0.2287], ["C", 0.8333, 0.5, 0.2287], ["C", 0.0, 0.8333, 0.2287], ["C", 0.0, 0.3333, 0.2287], ["H", 0.1667, 0.6667, 0.2516], ["H", 0.3333, 0.0, 0.2516], ["H", 0.1667, 0.1667, 0.2516], ["H", 0.3333, 0.5, 0.2516], ["H", 0.5, 0.8333, 0.2516], ["H", 0.5, 0.3333, 0.2516], ["H", 0.6667, 0.6667, 0.2516], ["H", 0.8333, 0.0, 0.2516], ["H", 0.6667, 0.1667, 0.2516], ["H", 0.8333, 0.5, 0.2516], ["H", 0.0, 0.8333, 0.2516], ["H", 0.0, 0.3333, 0.2516], ["Ga", 0.8312, 0.8416, 0.9474], ["Ge", 0.8723, 0.0649, 0.8356], ["O", 0.0143, 0.777, 0.8053], ["O", 0.0783, 0.3306, 0.7598], ["Ga", 0.5372, 0.2082, 0.8403], ["Ge", 0.1671, 0.6786, 0.638], ["O", 0.2037, 0.3946, 0.8169], ["O", 0.8951, 0.1879, 0.8083], ["O", 0.6236, 0.9004, 0.9106], ["Ge", 0.1984, 0.8163, 0.6978], ["O", 0.7319, 0.6243, 0.8862], ["Ge", 0.3591, 0.5193, 0.9496], ["O", 0.6369, 0.2875, 0.7446], ["O", 0.6672, 0.175, 0.912], ["O", 0.7223, 0.3549, 0.8515], ["O", 0.4655, 0.2671, 0.7024], ["O", 0.9743, 0.6573, 0.9155], ["O", 0.3383, 0.6557, 0.9667], ["Ge", 0.3312, 0.3368, 0.6344], ["O", 0.198, 0.2183, 0.9091], ["Ga", 0.7866, 0.4331, 0.811], ["O", 0.6335, 0.5487, 0.7293], ["O", 0.1532, 0.4192, 0.8743], ["O", 0.32, 0.0063, 0.7069], ["O", 0.4178, 0.0234, 0.8514], ["O", 0.3653, 0.4551, 0.7261], ["O", 0.7424, 0.5765, 0.8246], ["O", 0.3147, 0.674, 0.6211], ["O", 0.9911, 0.4767, 0.8025], ["Ga", 0.4314, 0.7624, 0.9094], ["O", 0.1781, 0.3354, 0.62], ["O", 0.8099, 0.6602, 0.6209], ["O", 0.0203, 0.5212, 0.6208], ["O", 0.2449, 0.7153, 0.7198], ["O", 0.8609, 0.8365, 0.6657], ["Ga", 0.6614, 0.4925, 0.8589], ["O", 0.6658, 0.322, 0.9644], ["O", 0.5361, 0.895, 0.8145], ["O", 0.2435, 0.7014, 0.8294], ["O", 0.038, 0.1237, 0.8549], ["Ge", 0.6643, 0.1701, 0.9492], ["O", 0.4547, 0.4159, 0.7797], ["O", 0.5074, 0.9847, 0.6206], ["Ga", 0.3869, 0.4059, 0.8171], ["O", 0.6029, 0.8857, 0.6755], ["O", 0.8297, 0.9675, 0.7202], ["Ge", 0.7327, 0.2538, 0.6446], ["O", 0.1467, 0.1518, 0.7141], ["O", 0.6567, 0.7131, 0.7789], ["O", 0.8181, 0.1707, 0.9645], ["O", 0.9208, 0.1754, 0.9049], ["Ge", 0.1119, 0.6932, 0.9397], ["Ga", 0.8178, 0.7102, 0.7952], ["Ga", 0.3826, 0.7848, 0.747], ["O", 0.0031, 0.0179, 0.9652], ["O", 0.9053, 0.8866, 0.9123], ["Ga", 0.4964, 0.1255, 0.7251], ["O", 0.8077, 0.5452, 0.7758], ["O", 0.4826, 0.4894, 0.6188], ["O", 0.4659, 0.3417, 0.8451], ["O", 0.039, 0.8311, 0.8654], ["Ge", 0.5012, 0.9493, 0.6572], ["O", 0.496, 0.5014, 0.9661], ["O", 0.0408, 0.9319, 0.7588], ["Ga", 0.9958, 0.9525, 0.7219], ["O", 0.8181, 0.1813, 0.6228], ["O", 0.6105, 0.2569, 0.8029], ["Ge", 0.2824, 0.1529, 0.6909], ["O", 0.653, 0.8043, 0.6215], ["O", 0.3135, 0.839, 0.6641], ["O", 0.8683, 0.9081, 0.8215], ["O", 0.5451, 0.9748, 0.7311], ["O", 0.6604, 0.3268, 0.6206], ["O", 0.833, 0.3814, 0.6699], ["Ge", 0.9821, 0.4667, 0.6924], ["Ga", 0.2788, 0.5606, 0.8508], ["O", 0.8393, 0.6916, 0.9651], ["Ge", 0.4116, 0.8647, 0.8419], ["Ga", 0.0326, 0.9184, 0.6479], ["Ge", 0.0838, 0.2409, 0.8858], ["O", 0.3188, 0.1658, 0.9642], ["O", 0.1965, 0.3496, 0.9636], ["Ga", 0.1674, 0.1618, 0.9457], ["O", 0.3661, 0.1056, 0.7596], ["O", 0.342, 0.1915, 0.6189], ["Ga", 0.1156, 0.6802, 0.8005], ["O", 0.4058, 0.7481, 0.8693], ["O", 0.0856, 0.6379, 0.6729], ["Ge", 0.509, 0.5833, 0.7517], ["O", 0.3246, 0.3335, 0.6714], ["O", 0.5141, 0.0169, 0.9647], ["O", 0.5288, 0.733, 0.7275], ["O", 0.6793, 0.8406, 0.9653], ["Ge", 0.1998, 0.9697, 0.7766], ["O", 0.2453, 0.8224, 0.7744], ["O", 0.5937, 0.1311, 0.6684], ["Ge", 0.7366, 0.069, 0.8962], ["Ga", 0.5262, 0.7294, 0.8033], ["Ge", 0.6503, 0.9012, 0.7124], ["Ga", 0.5116, 0.2792, 0.7736], ["Ge", 0.0496, 0.3429, 0.7953], ["O", 0.5909, 0.5902, 0.6691], ["Ga", 0.0527, 0.9302, 0.8335], ["O", 0.3921, 0.648, 0.7723], ["O", 0.7347, 0.054, 0.858], ["O", 0.4553, 0.5913, 0.832], ["Ge", 0.7137, 0.7138, 0.6455], ["O", 0.3986, 0.5746, 0.9151], ["O", 0.2634, 0.7544, 0.9185], ["Ga", 0.7645, 0.4854, 0.7389], ["O", 0.0307, 0.5341, 0.9624], ["O", 0.0786, 0.3791, 0.6963], ["O", 0.1361, 0.8162, 0.6214], ["O", 0.0416, 0.8296, 0.7015], ["Ga", 0.1625, 0.3362, 0.7257], ["O", 0.2116, 0.0522, 0.8102], ["O", 0.2055, 0.0448, 0.6617], ["O", 0.9294, 0.5223, 0.7221], ["Ga", 0.4982, 0.4603, 0.697], ["O", 0.005, 0.0093, 0.6185], ["O", 0.1592, 0.8346, 0.9649], ["Ge", 0.9155, 0.7504, 0.8933]]}, "structure_after_r2scan": {"lattice_angstrom": [[9.228, 5.328, 0.0], [-9.228, 5.328, 0.0], [0.0, 0.0, 46.786]], "sites_fractional": [["Si", 0.0, 0.5002, 0.5859], ["Si", 0.1578, 0.8296, 0.5854], ["Si", 0.9983, 1.0, 0.585], ["Si", 0.1639, 0.3306, 0.5853], ["Si", 0.3286, 0.6644, 0.5855], ["Si", 0.3322, 0.1674, 0.5846], ["Si", 0.4956, 0.4969, 0.5843], ["Si", 0.6631, 0.8258, 0.587], ["Si", 0.498, 0.993, 0.5861], ["Si", 0.663, 0.3294, 0.586], ["Si", 0.8258, 0.662, 0.5861], ["Si", 0.8279, 0.1653, 0.5873], ["C", 0.1642, 0.6669, 0.5719], ["C", 0.3302, 0.9965, 0.574], ["C", 0.165, 0.1657, 0.5713], ["C", 0.3293, 0.4989, 0.5719], ["C", 0.4981, 0.8284, 0.5728], ["C", 0.4999, 0.3323, 0.5715], ["C", 0.6626, 0.6628, 0.5719], ["C", 0.8283, 0.9982, 0.5737], ["C", 0.6621, 0.1627, 0.5727], ["C", 0.8312, 0.4974, 0.5733], ["C", 0.9939, 0.8298, 0.5723], ["C", 0.9964, 0.3307, 0.5734], ["Si", 0.1662, 0.6668, 0.5318], ["Si", 0.3327, 0.9992, 0.5324], ["Si", 0.1664, 0.1668, 0.5316], ["Si", 0.3326, 0.5001, 0.5318], ["Si", 0.5, 0.8323, 0.5322], ["Si", 0.5005, 0.3334, 0.5316], ["Si", 0.666, 0.6661, 0.5318], ["Si", 0.8319, 0.9998, 0.5326], ["Si", 0.6659, 0.1658, 0.5322], ["Si", 0.8329, 0.4996, 0.5324], ["Si", 0.9988, 0.8323, 0.532], ["Si", 0.9992, 0.3325, 0.5324], ["C", 0.1667, 0.5, 0.5186], ["C", 0.3333, 0.8333, 0.5186], ["C", 0.1667, 1.0, 0.5186], ["C", 0.3333, 0.3333, 0.5186], ["C", 0.5, 0.6667, 0.5186], ["C", 0.5, 0.1667, 0.5186], ["C", 0.6667, 0.5, 0.5186], ["C", 0.8333, 0.8333, 0.5186], ["C", 0.6667, 1.0, 0.5186], ["C", 0.8333, 0.3333, 0.5186], ["C", 0.0, 0.6667, 0.5186], ["C", 0.0, 0.1667, 0.5186], ["Si", 0.1667, 0.5, 0.4781], ["Si", 0.3333, 0.8333, 0.4781], ["Si", 0.1667, 1.0, 0.4781], ["Si", 0.3333, 0.3333, 0.4781], ["Si", 0.5, 0.6667, 0.4781], ["Si", 0.5, 0.1667, 0.4781], ["Si", 0.6667, 0.5, 0.4781], ["Si", 0.8333, 0.8333, 0.4781], ["Si", 0.6667, 1.0, 0.4781], ["Si", 0.8333, 0.3333, 0.4781], ["Si", 0.0, 0.6667, 0.4781], ["Si", 0.0, 0.1667, 0.4781], ["C", 0.1667, 0.6667, 0.4646], ["C", 0.3333, 0.0, 0.4646], ["C", 0.1667, 0.1667, 0.4646], ["C", 0.3333, 0.5, 0.4646], ["C", 0.5, 0.8333, 0.4646], ["C", 0.5, 0.3333, 0.4646], ["C", 0.6667, 0.6667, 0.4646], ["C", 0.8333, 0.0, 0.4646], ["C", 0.6667, 0.1667, 0.4646], ["C", 0.8333, 0.5, 0.4646], ["C", 0.0, 0.8333, 0.4646], ["C", 0.0, 0.3333, 0.4646], ["Si", 0.1667, 0.6667, 0.4243], ["Si", 0.3333, 0.0, 0.4243], ["Si", 0.1667, 0.1667, 0.4243], ["Si", 0.3333, 0.5, 0.4243], ["Si", 0.5, 0.8333, 0.4243], ["Si", 0.5, 0.3333, 0.4243], ["Si", 0.6667, 0.6667, 0.4243], ["Si", 0.8333, 0.0, 0.4243], ["Si", 0.6667, 0.1667, 0.4243], ["Si", 0.8333, 0.5, 0.4243], ["Si", 0.0, 0.8333, 0.4243], ["Si", 0.0, 0.3333, 0.4243], ["C", 1.0, 0.5, 0.4109], ["C", 0.1667, 0.8333, 0.4109], ["C", 0.0, 0.0, 0.4109], ["C", 0.1667, 0.3333, 0.4109], ["C", 0.3333, 0.6667, 0.4109], ["C", 0.3333, 0.1667, 0.4109], ["C", 0.5, 0.5, 0.4109], ["C", 0.6667, 0.8333, 0.4109], ["C", 0.5, 1.0, 0.4109], ["C", 0.6667, 0.3333, 0.4109], ["C", 0.8333, 0.6667, 0.4109], ["C", 0.8333, 0.1667, 0.4109], ["Si", 1.0, 0.5, 0.3705], ["Si", 0.1667, 0.8333, 0.3705], ["Si", 0.0, 0.0, 0.3705], ["Si", 0.1667, 0.3333, 0.3705], ["Si", 0.3333, 0.6667, 0.3705], ["Si", 0.3333, 0.1667, 0.3705], ["Si", 0.5, 0.5, 0.3705], ["Si", 0.6667, 0.8333, 0.3705], ["Si", 0.5, 1.0, 0.3705], ["Si", 0.6667, 0.3333, 0.3705], ["Si", 0.8333, 0.6667, 0.3705], ["Si", 0.8333, 0.1667, 0.3705], ["C", 0.1667, 0.6667, 0.357], ["C", 0.3333, 0.0, 0.357], ["C", 0.1667, 0.1667, 0.357], ["C", 0.3333, 0.5, 0.357], ["C", 0.5, 0.8333, 0.357], ["C", 0.5, 0.3333, 0.357], ["C", 0.6667, 0.6667, 0.357], ["C", 0.8333, 0.0, 0.357], ["C", 0.6667, 0.1667, 0.357], ["C", 0.8333, 0.5, 0.357], ["C", 0.0, 0.8333, 0.357], ["C", 0.0, 0.3333, 0.357], ["H", 0.1667, 0.6667, 0.3341], ["H", 0.3333, 0.0, 0.3341], ["H", 0.1667, 0.1667, 0.3341], ["H", 0.3333, 0.5, 0.3341], ["H", 0.5, 0.8333, 0.3341], ["H", 0.5, 0.3333, 0.3341], ["H", 0.6667, 0.6667, 0.3341], ["H", 0.8333, 0.0, 0.3341], ["H", 0.6667, 0.1667, 0.3341], ["H", 0.8333, 0.5, 0.3341], ["H", 0.0, 0.8333, 0.3341], ["H", 0.0, 0.3333, 0.3341], ["Si", 0.0076, 0.5079, 0.9978], ["Si", 0.1678, 0.8348, 0.9997], ["Si", 0.0025, 0.0036, 0.001], ["Si", 0.1719, 0.3369, 0.0006], ["Si", 0.3369, 0.6679, 0.0016], ["Si", 0.3349, 0.167, 0.9992], ["Si", 0.5047, 0.5013, 0.0014], ["Si", 0.6697, 0.8344, 0.9998], ["Si", 0.5026, 0.0024, 0.9999], ["Si", 0.6694, 0.3342, 0.9995], ["Si", 0.8354, 0.6709, 0.9995], ["Si", 0.8332, 0.1677, 0.9997], ["C", 0.1703, 0.6697, 0.0135], ["C", 0.335, 0.0011, 0.0128], ["C", 0.1692, 0.1697, 0.0134], ["C", 0.3361, 0.5007, 0.0144], ["C", 0.503, 0.8358, 0.013], ["C", 0.5026, 0.3332, 0.013], ["C", 0.6688, 0.6681, 0.014], ["C", 0.8356, 0.0028, 0.0134], ["C", 0.6687, 0.1684, 0.014], ["C", 0.8373, 0.5028, 0.0117], ["C", 0.0028, 0.8369, 0.0136], ["C", 0.0032, 0.3369, 0.0114], ["Si", 0.1669, 0.6672, 0.0537], ["Si", 0.3336, 0.0001, 0.0534], ["Si", 0.167, 0.1671, 0.0539], ["Si", 0.3335, 0.4998, 0.0543], ["Si", 0.5007, 0.834, 0.0536], ["Si", 0.5006, 0.3329, 0.0536], ["Si", 0.6671, 0.6669, 0.0539], ["Si", 0.8334, 0.0003, 0.0537], ["Si", 0.6668, 0.1668, 0.0538], ["Si", 0.8341, 0.5005, 0.0529], ["Si", 0.0003, 0.8339, 0.0537], ["Si", 0.0004, 0.3341, 0.0531], ["C", 0.1667, 0.5, 0.0672], ["C", 0.3333, 0.8333, 0.0672], ["C", 0.1667, 1.0, 0.0672], ["C", 0.3333, 0.3333, 0.0672], ["C", 0.5, 0.6667, 0.0672], ["C", 0.5, 0.1667, 0.0672], ["C", 0.6667, 0.5, 0.0672], ["C", 0.8333, 0.8333, 0.0672], ["C", 0.6667, 1.0, 0.0672], ["C", 0.8333, 0.3333, 0.0672], ["C", 0.0, 0.6667, 0.0672], ["C", 0.0, 0.1667, 0.0672], ["Si", 0.1667, 0.5, 0.1076], ["Si", 0.3333, 0.8333, 0.1076], ["Si", 0.1667, 1.0, 0.1076], ["Si", 0.3333, 0.3333, 0.1076], ["Si", 0.5, 0.6667, 0.1076], ["Si", 0.5, 0.1667, 0.1076], ["Si", 0.6667, 0.5, 0.1076], ["Si", 0.8333, 0.8333, 0.1076], ["Si", 0.6667, 1.0, 0.1076], ["Si", 0.8333, 0.3333, 0.1076], ["Si", 0.0, 0.6667, 0.1076], ["Si", 0.0, 0.1667, 0.1076], ["C", 0.1667, 0.6667, 0.1211], ["C", 0.3333, 0.0, 0.1211], ["C", 0.1667, 0.1667, 0.1211], ["C", 0.3333, 0.5, 0.1211], ["C", 0.5, 0.8333, 0.1211], ["C", 0.5, 0.3333, 0.1211], ["C", 0.6667, 0.6667, 0.1211], ["C", 0.8333, 0.0, 0.1211], ["C", 0.6667, 0.1667, 0.1211], ["C", 0.8333, 0.5, 0.1211], ["C", 0.0, 0.8333, 0.1211], ["C", 0.0, 0.3333, 0.1211], ["Si", 0.1667, 0.6667, 0.1615], ["Si", 0.3333, 0.0, 0.1615], ["Si", 0.1667, 0.1667, 0.1615], ["Si", 0.3333, 0.5, 0.1615], ["Si", 0.5, 0.8333, 0.1615], ["Si", 0.5, 0.3333, 0.1615], ["Si", 0.6667, 0.6667, 0.1615], ["Si", 0.8333, 0.0, 0.1615], ["Si", 0.6667, 0.1667, 0.1615], ["Si", 0.8333, 0.5, 0.1615], ["Si", 0.0, 0.8333, 0.1615], ["Si", 0.0, 0.3333, 0.1615], ["C", 1.0, 0.5, 0.1748], ["C", 0.1667, 0.8333, 0.1748], ["C", 0.0, 0.0, 0.1748], ["C", 0.1667, 0.3333, 0.1748], ["C", 0.3333, 0.6667, 0.1748], ["C", 0.3333, 0.1667, 0.1748], ["C", 0.5, 0.5, 0.1748], ["C", 0.6667, 0.8333, 0.1748], ["C", 0.5, 1.0, 0.1748], ["C", 0.6667, 0.3333, 0.1748], ["C", 0.8333, 0.6667, 0.1748], ["C", 0.8333, 0.1667, 0.1748], ["Si", 1.0, 0.5, 0.2153], ["Si", 0.1667, 0.8333, 0.2153], ["Si", 0.0, 0.0, 0.2153], ["Si", 0.1667, 0.3333, 0.2153], ["Si", 0.3333, 0.6667, 0.2153], ["Si", 0.3333, 0.1667, 0.2153], ["Si", 0.5, 0.5, 0.2153], ["Si", 0.6667, 0.8333, 0.2153], ["Si", 0.5, 1.0, 0.2153], ["Si", 0.6667, 0.3333, 0.2153], ["Si", 0.8333, 0.6667, 0.2153], ["Si", 0.8333, 0.1667, 0.2153], ["C", 0.1667, 0.6667, 0.2287], ["C", 0.3333, 0.0, 0.2287], ["C", 0.1667, 0.1667, 0.2287], ["C", 0.3333, 0.5, 0.2287], ["C", 0.5, 0.8333, 0.2287], ["C", 0.5, 0.3333, 0.2287], ["C", 0.6667, 0.6667, 0.2287], ["C", 0.8333, 0.0, 0.2287], ["C", 0.6667, 0.1667, 0.2287], ["C", 0.8333, 0.5, 0.2287], ["C", 0.0, 0.8333, 0.2287], ["C", 0.0, 0.3333, 0.2287], ["H", 0.1667, 0.6667, 0.2516], ["H", 0.3333, 0.0, 0.2516], ["H", 0.1667, 0.1667, 0.2516], ["H", 0.3333, 0.5, 0.2516], ["H", 0.5, 0.8333, 0.2516], ["H", 0.5, 0.3333, 0.2516], ["H", 0.6667, 0.6667, 0.2516], ["H", 0.8333, 0.0, 0.2516], ["H", 0.6667, 0.1667, 0.2516], ["H", 0.8333, 0.5, 0.2516], ["H", 0.0, 0.8333, 0.2516], ["H", 0.0, 0.3333, 0.2516], ["Ga", 0.8321, 0.8366, 0.9477], ["Ge", 0.8725, 0.0453, 0.8364], ["O", 0.0124, 0.7506, 0.805], ["O", 0.0768, 0.3066, 0.7596], ["Ga", 0.5399, 0.1832, 0.84], ["Ge", 0.1665, 0.6707, 0.6376], ["O", 0.203, 0.3617, 0.8164], ["O", 0.894, 0.167, 0.8088], ["O", 0.6221, 0.8886, 0.911], ["Ge", 0.2022, 0.8025, 0.6977], ["O", 0.7304, 0.6003, 0.8861], ["Ge", 0.3572, 0.5119, 0.9504], ["O", 0.6398, 0.2661, 0.744], ["O", 0.6685, 0.1655, 0.9122], ["O", 0.724, 0.3257, 0.8522], ["O", 0.4686, 0.2542, 0.702], ["O", 0.9742, 0.6444, 0.916], ["O", 0.3387, 0.6514, 0.9666], ["Ge", 0.3307, 0.3331, 0.6344], ["O", 0.1985, 0.2052, 0.9093], ["Ga", 0.7923, 0.4043, 0.8116], ["O", 0.6352, 0.5289, 0.7294], ["O", 0.1498, 0.4013, 0.8739], ["O", 0.3208, 0.9932, 0.707], ["O", 0.4196, 0.0003, 0.8513], ["O", 0.3673, 0.4391, 0.7264], ["O", 0.7531, 0.5498, 0.8256], ["O", 0.3152, 0.6695, 0.621], ["O", 0.9961, 0.4544, 0.8029], ["Ga", 0.4301, 0.7517, 0.9108], ["O", 0.1781, 0.3335, 0.6205], ["O", 0.8109, 0.6584, 0.6212], ["O", 0.0188, 0.5154, 0.6208], ["O", 0.2485, 0.7032, 0.7204], ["O", 0.863, 0.8333, 0.6659], ["Ga", 0.6664, 0.4657, 0.8596], ["O", 0.6665, 0.3191, 0.9643], ["O", 0.5414, 0.8708, 0.8153], ["O", 0.2472, 0.6797, 0.8299], ["O", 0.0377, 0.1072, 0.8557], ["Ge", 0.6657, 0.1672, 0.9496], ["O", 0.4594, 0.3943, 0.78], ["O", 0.5073, 0.9815, 0.6209], ["Ga", 0.3851, 0.3785, 0.8173], ["O", 0.5991, 0.8681, 0.6759], ["O", 0.8316, 0.95, 0.7209], ["Ge", 0.7326, 0.2451, 0.6444], ["O", 0.1501, 0.1373, 0.7144], ["O", 0.658, 0.6858, 0.7801], ["O", 0.8191, 0.1678, 0.9646], ["O", 0.9203, 0.1614, 0.9054], ["Ge", 0.1128, 0.6856, 0.9404], ["Ga", 0.8155, 0.6754, 0.7951], ["Ga", 0.3873, 0.7657, 0.7472], ["O", 0.0027, 0.0132, 0.9649], ["O", 0.8971, 0.8691, 0.9116], ["Ga", 0.4992, 0.1079, 0.7241], ["O", 0.8013, 0.5121, 0.7758], ["O", 0.4828, 0.4869, 0.6195], ["O", 0.4706, 0.3176, 0.8446], ["O", 0.0347, 0.8107, 0.8655], ["Ge", 0.5035, 0.9378, 0.6568], ["O", 0.4971, 0.499, 0.9663], ["O", 0.0475, 0.9126, 0.7579], ["Ga", 0.9986, 0.9356, 0.7212], ["O", 0.819, 0.1751, 0.6228], ["O", 0.615, 0.2313, 0.8028], ["Ge", 0.2855, 0.1407, 0.6905], ["O", 0.6525, 0.802, 0.6221], ["O", 0.3156, 0.8292, 0.6642], ["O", 0.8684, 0.8893, 0.8224], ["O", 0.5474, 0.9575, 0.7309], ["O", 0.6607, 0.3222, 0.6213], ["O", 0.8327, 0.3681, 0.6706], ["Ge", 0.9853, 0.4527, 0.6921], ["Ga", 0.2859, 0.5443, 0.853], ["O", 0.8395, 0.6871, 0.9652], ["Ge", 0.4155, 0.8428, 0.842], ["Ga", 0.0327, 0.909, 0.647], ["Ge", 0.0823, 0.2242, 0.8863], ["O", 0.3207, 0.162, 0.9646], ["O", 0.1959, 0.3434, 0.9636], ["Ga", 0.1697, 0.1565, 0.9464], ["O", 0.3719, 0.086, 0.7601], ["O", 0.3409, 0.1879, 0.6193], ["Ga", 0.1195, 0.6589, 0.801], ["O", 0.4107, 0.7299, 0.8701], ["O", 0.0918, 0.6236, 0.6731], ["Ge", 0.511, 0.562, 0.7521], ["O", 0.3279, 0.3245, 0.6715], ["O", 0.5147, 0.0143, 0.9647], ["O", 0.5344, 0.7174, 0.7287], ["O", 0.6802, 0.8366, 0.9652], ["Ge", 0.205, 0.9501, 0.7761], ["O", 0.2511, 0.8028, 0.7755], ["O", 0.5989, 0.1186, 0.6689], ["Ge", 0.7362, 0.0574, 0.8968], ["Ga", 0.5275, 0.7039, 0.804], ["Ge", 0.6525, 0.8844, 0.7124], ["Ga", 0.5193, 0.2597, 0.7737], ["Ge", 0.0512, 0.317, 0.7953], ["O", 0.5979, 0.5871, 0.6703], ["Ga", 0.0493, 0.904, 0.833], ["O", 0.3954, 0.627, 0.7728], ["O", 0.7349, 0.0373, 0.8586], ["O", 0.4523, 0.564, 0.8325], ["Ge", 0.7145, 0.7109, 0.6457], ["O", 0.3936, 0.5628, 0.9155], ["O", 0.2615, 0.7451, 0.9182], ["Ga", 0.7658, 0.4635, 0.7381], ["O", 0.0318, 0.5273, 0.9628], ["O", 0.0794, 0.3627, 0.6965], ["O", 0.1345, 0.8097, 0.6218], ["O", 0.0437, 0.8131, 0.7009], ["Ga", 0.1646, 0.3192, 0.7255], ["O", 0.2105, 0.0256, 0.8102], ["O", 0.2046, 0.0329, 0.6617], ["O", 0.9338, 0.5066, 0.7223], ["Ga", 0.5008, 0.4477, 0.6965], ["O", 0.0051, 0.0053, 0.6189], ["O", 0.1612, 0.8292, 0.9648], ["Ge", 0.9117, 0.7328, 0.8938]]}, "definitions": "The barrier for holes is the channel's valence edge less the insulator's, and that for electrons is the insulator's conduction edge less the channel's. By our own rule, the glass's valence edge passes over one filled level for every 20 anions, which in oxides usually puts it 0.2 to 0.7 eV under the highest, and with nitrogen can put it further. Its conduction edge passes over up to as many empty levels that are spread over fewer than ten atoms.", "run_times": ["r²SCAN and HSE06 on the channel's crystal (8 atoms): 8 s on 16 vCPUs (Intel Xeon).", "melt, quench and vibrations of the glass with PET-MAD, 6 runs (121 atoms): 2,580 to 3,208 s each on 4 vCPUs (AMD EPYC).", "r²SCAN relaxation of the glass in the DFT code, 6 runs (121 atoms): 182 to 1,149 s each on 16 vCPUs (AMD EPYC, Intel Xeon).", "levels of the glass in the DFT code, once with HSE06 and twice with dielectric-dependent PBE0, 6 runs (121 atoms): 630 to 1,525 s each on 16 vCPUs (AMD EPYC, Intel Xeon).", "melt and quench of the insulator on the channel with PET-MAD, 10 runs (290 atoms): 1,014 to 2,062 s each on 16 vCPUs (AMD EPYC, Intel Xeon).", "r²SCAN relaxation of the stack in the DFT code, 10 runs (386 atoms): 185 to 809 s each on 16 vCPUs (Intel Xeon)."]}